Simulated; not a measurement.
{"formula": "UHBr2", "space_group": "P6_3/mmc", "property": "electric field gradients and quadrupole couplings", "method": {"name": "r²SCAN+rVV10", "program": "dft", "known_error": "In our tests on 74 crystals, none a known magnet or with a U, 83 quadrupole couplings lay typically 10% from the measured ones, but small ones can be far off, and in four salts with nearly degenerate d orbitals Fe's Mössbauer splittings were mostly 1.6 to 3 times too large."}, "notes": ["The gradients are for atoms at rest. Vzz is the tensor's principal value of largest size. A coupling is the size of eQVzz/h, for the isotope's tabulated quadrupole moment Q (Stone, IAEA, INDC(NDS)-0833, 2021).", "Spin–orbit coupling is left out, which can move the gradients at and beside U. In our tests it moved some heavy elements' by next to nothing, and Bi's in Bi₂Se₃ by over half.", "The gradients are those of the magnetic state, whose order, uneven filling of the orbitals or slight distortion can give a site a gradient or an asymmetry that the structure's symmetry forbids. Where it makes a site's atoms differ, the largest is given. An NQR line leaves out the hyperfine field of that order, which would split it.", "Our tests had no ²H.", "The remaining notes are on the crystal's structure and ground state.", "A partly filled 5f shell has several states in r²SCAN, and a calculation can end in one that is up to 0.1 eV per atom above the lowest, with another gap and another ranking of the magnetic orders.", "The ground state's moments on uranium are the spins alone, without the orbital moments that spin–orbit coupling brings. The real moments on uranium, and their order, may be quite different, or they may vanish.", "r²SCAN puts the filled 5f levels of uranium too high and the empty ones too low, so the real gap may be much wider than r²SCAN's, as it was by 1.5 to 2 eV in our tests of three dioxides.", "With spin–orbit coupling a gap in r²SCAN+rVV10 is usually too narrow, so it needn't be nearer the real one than the gap without.", "r²SCAN+rVV10 can choose the wrong magnetic order, or give one to a crystal that really has none."], "values": {"sites": {"U": {"Vzz_1e21_V_per_m2": null}, "H": {"Vzz_1e21_V_per_m2": -0.43, "asymmetry": 0.09, "isotope": "2H", "quadrupole_coupling_size_MHz": 0.03, "highest_NQR_line_MHz": 0.023}, "Br": {"Vzz_1e21_V_per_m2": 3.0, "asymmetry": 0.03, "Vzz_axis": "along c", "isotope": "79Br", "quadrupole_coupling_size_MHz": 22.4, "highest_NQR_line_MHz": 11.2}}}, "structure": {"cell": {"a": 3.97, "c": 14.036}, "sites": [["U", "2b", 0, 0, 0.25], ["H", "2c", "1/3", "2/3", 0.25], ["Br", "4f", "1/3", "2/3", 0.6102]], "relaxed_in": "r²SCAN+rVV10", "starting_structure": "a calculated one, made by putting other elements into a structure from the Materials Project or the Crystallography Open Database and relaxing it with the learned potential PET-OMat"}, "ground_state": {"method": "r²SCAN+rVV10", "program": "dft", "energy_above_hull_meV_per_atom": 0, "magnetic_order": "antiferromagnetic"}, "notes_on_the_results": {"notes": ["In 10²¹ V/m², Vzz comes out as +16.0 (asymmetry 0.03) at U. That isn't given as a value, since the f shell may be partly filled, and this calculation can't be relied on for which of its orbitals are filled.", "Among the atoms of Br, Vzz lies along 4 different directions.", "By Löwdin's projections, Br's p orbital along the axis of Vzz holds 1.74 electrons, and the two across it 1.76 each on average. These counts move charge from anions to cations, so they compare only between sites with like neighbours, and to about 0.03 electron. In our tests an imbalance of under 0.2 electron followed the gradient poorly."]}, "run_times": {"this_property": ["r²SCAN+rVV10 single point with electric field gradients (32 atoms, 108 k-points, spin-polarised): 68 s on 16 vCPUs (AMD EPYC).", "r²SCAN+rVV10 single point (32 atoms, 108 k-points, spin-polarised): 3.7 min on 16 vCPUs (Intel Xeon).", "Together these used 78 vCPU-minutes."]}}